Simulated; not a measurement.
{"formula": "Li2In2SiSe6", "space_group": "Cc", "property": "point defect", "of": {"defect": "Se vacancy", "site": ["Se", "4a", 0.1979, 0.2638, 0.0627]}, "method": {"name": "HSE06 supercell at one k-point, with the atoms held where r²SCAN+rVV10 left them after a search in PBEsol, and corrected for its size", "program": "VASP 6.6.1, with our DFT code for the band gap and the permittivities, and pydefect 0.10.1 for the correction", "known_error": "Seven anion vacancies' levels were 0.5 eV from measured ones on average."}, "notes": ["Only the nearest neighbours are listed, so longer bonds may be left out.", "The remaining notes are on the crystal's structure and ground state.", "The gap in r²SCAN+rVV10 is typically 20 to 30% too narrow, by our tests."], "caution": "Some of these results are doubtful; see the notes after them.", "values": {"host_band_gap_eV": 2.46, "stable_charges": [2, 0], "further_charges_may_be_stable": true, "transition_levels": [{"charges": "+2/0", "above_valence_band_eV": 0.9, "below_conduction_band_eV": 1.55}]}, "structure": {"cell": {"a": 12.67, "b": 7.368, "c": 12.614, "beta": 109.92}, "sites": [["Li", "4a", 0, 0.1016, 0], ["Li", "4a", 0.2102, 0.3007, 0.6654], ["In", "4a", 0.0222, 0.4035, 0.3127], ["In", "4a", 0.3441, 0.0674, 0.0095], ["Si", "4a", 0.2749, 0.2328, 0.2516], ["Se", "4a", 0.0178, 0.2544, 0.4978], ["Se", "4a", 0.1979, 0.2638, 0.0627], ["Se", "4a", 0.2044, 0.0191, 0.8029], ["Se", "4a", 0.2305, 0.4795, 0.335], ["Se", "4a", 0.3959, 0.2364, 0.6222], ["Se", "4a", 0.4635, 0.2485, 0.3021]], "relaxed_in": "r²SCAN+rVV10", "starting_structure": "a measured one from the Crystallography Open Database"}, "ground_state": {"method": "r²SCAN+rVV10", "program": "our DFT code", "energy_above_hull_meV_per_atom": 0, "magnetic_order": "none"}, "notes_on_the_results": {"notes": ["Charges from +2 to 0 were calculated, in a supercell of 66 atoms whose images lie 12.6 Å apart. There, at one mean-value k-point, away from Γ, VASP relaxed nine defect structures with PBEsol, and then, with r²SCAN+rVV10, the best at each charge that the defect held. A relaxation stops, often at its first step in the second functional, once it is predicted to gain under 4 meV more in the first or 8 meV in the second, and that gain is counted. One that runs out of steps may have up to 50 meV left. The size correction (after Kumagai and Oba) uses a static permittivity of 8.8 to 10.7 by axis. Of three sites it is on the one that is lowest at a charge of +2, by 0.10 and 0.12 eV in PBEsol. Its other charges were started only there, and on another site its levels may differ. Of the six sites that Se has, only three were calculated.", "VASP then ran HSE06 on three of the defect's structures and on the perfect cell, with the atoms held. Those are the states that were stable in r²SCAN or might become so, and the hybrid hasn't tested any other charge. The valence-band top is the perfect cell's highest level, moved by r²SCAN's step from its k-point to the true top, and the gap of 2.5 eV is HSE06's by our DFT code.", "As the Fermi level rises through the gap, the defect's charge goes from +2 to 0. (+2/0) lies 0.90 eV above the valence-band top and 1.55 eV below the conduction-band bottom. It takes more than one electron at once (negative U), and there the charge +1 lies 0.45 eV higher. No negative state was found to be stable in the gap.", "Counting from the valence-band top, the study from r²SCAN+rVV10's energies, in the same gap, has (+2/0) at 0.80 eV.", "At a charge of +2, one In atom nearby moves 1.0 Å away from the site, and then has 4 Se at 2.57 to 2.82 Å. At a charge of 0, its nearest Si (at first 2.26 Å away) moves about 0.3 Å inwards, its nearest In (at first 2.61 Å away) moves about 0.4 Å inwards, and its nearest Li (at first 2.64 Å away) moves about 0.8 Å outwards.", "No run was made at a negative charge, since the search stops where PBEsol shows no level of the defect's own for more electrons, so such a state isn't ruled out.", "HSE06 often makes so wide a gap too narrow, by a few tenths of an eV or, in the widest, by over 2 eV, so levels may lie further from one edge or both than is given, and one just inside the true gap may be missed."]}, "run_times": {"this_property": ["Our DFT code, r²SCAN single point (22 atoms, 24 k-points): 23 s on 4 vCPUs (AMD EPYC).", "Our DFT code, r²SCAN single point (22 atoms, 75 k-points): 15 s on 16 vCPUs (AMD EPYC).", "Our DFT code, r²SCAN single point with band energies (22 atoms, 24 k-points, bands at 54 k-points): 36 s on 16 vCPUs (Intel Xeon).", "Our DFT code, r²SCAN single point with band energies (22 atoms, 24 k-points, bands at 5 k-points): 22 s on 4 vCPUs (AMD EPYC).", "Our DFT code, HSE06 single point (22 atoms, 24 k-points): 2.8 min on 32 vCPUs (Intel Xeon).", "Our DFT code, r²SCAN single point with band energies (22 atoms, 32 k-points, bands at 4 k-points): 57 s on 4 vCPUs (Intel Xeon).", "Our DFT code, r²SCAN DFPT Γ-point phonons, permittivity and Born charges with their ground state (22 atoms, 30 k-points, further k-points of its own for the field's response): 7.0 min on 16 vCPUs (Intel Xeon).", "pydefect, finite-size charge corrections, 10 runs: 2 s each on 4 vCPUs (Intel Xeon), summing to 20 s.", "Its runs, timed or not, include those on the perfect crystal, and the semilocal search for the defect's structures."]}}